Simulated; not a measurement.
{"formula": "Co3NiPt12", "space_group": "P4/mmm", "property": "magnetocrystalline anisotropy and orbital moments", "method": {"name": "r²SCAN with spin–orbit coupling, in the projected form, by second variation, summed by tetrahedra", "program": "dft", "known_error": "On 20 ferromagnetic metals in our tests, given their measured structures and orders, it had the measured easy direction for 16 and the anisotropy constant within a factor of two for 10, but another order can reverse its sign. r²SCAN has no unique form for spins that can tilt. On 60 random magnets with small cells, in the DFT code but with smearing, older PAW data and coarser k-meshes, the spin–orbit part in its multicollinear form, which we trust less, differed from the projected form's by a median of 21%, and had the other sign for 6. In the projected form, second variation came within 10% of self-consistent runs for 56 of the 58 of those that had both."}, "notes": ["The anisotropy field is 2K/M, the magnetic hardness is √(K/μ₀M²), and the bound on the energy product is for a coercivity as large as that field.", "With so heavy an element, second variation can be a third off a self-consistent result.", "The anisotropy is for 0 K, and includes the dipolar energy. We haven't tested the orbital moments against measurements.", "An element's sites are numbered as they come in the structure.", "The remaining notes are on the crystal's structure and ground state.", "r²SCAN puts the magnetic metals Cr, Fe and Co too low in energy beside many of their compounds, so one that has been made can seem unstable, most of all where that element is among its competing phases.", "r²SCAN can give a metal moments that are too large, or that the real one lacks, and can choose the wrong order."], "structure": {"cell": {"a": 3.865, "c": 15.465}, "sites": [["Co", "1a", 0, 0, 0], ["Co", "2g", 0, 0, 0.2517], ["Ni", "1b", 0, 0, 0.5], ["Pt", "1c", 0.5, 0.5, 0], ["Pt", "1d", 0.5, 0.5, 0.5], ["Pt", "2h", 0.5, 0.5, 0.2503], ["Pt", "4i", 0, 0.5, 0.1254], ["Pt", "4i", 0, 0.5, 0.3753]], "relaxed_in": "r²SCAN", "starting_structure": "a calculated one from the Alexandria database"}, "values": {"anisotropy_constant_MJ_per_m3": 0.73, "anisotropy_energy_meV_per_magnetic_atom": 0.26, "easy_axis": "c", "direction_is_clear_of_the_k_point_error": true, "anisotropy_field_T": 3.4, "magnetic_hardness_parameter": 1.74, "bound_on_the_energy_product_kJ_per_m3": 60, "spin_magnetisation_T": 0.55, "orbital_moments_μB": {"spins along c": {"Co1": 0.077, "Co2": 0.061, "Ni": 0.029, "Pt1": 0.055, "Pt2": 0.07, "Pt3": 0.051, "Pt4": 0.065, "Pt5": 0.065}, "spins along [110]": {"Co1": 0.074, "Co2": 0.063, "Ni": 0.017, "Pt1": 0.064, "Pt2": 0.06, "Pt3": 0.06, "Pt4": 0.061, "Pt5": 0.064}}}, "ground_state": {"method": "r²SCAN", "program": "dft", "energy_above_hull_meV_per_atom": 3, "magnetic_order": "ferromagnetic"}, "notes_on_the_results": {"notes": ["Spin–orbit coupling is added to the collinear state by second variation. In r²SCAN the spin moments within atomic spheres are Co1 2.30, Co2 2.29, Ni 0.96, Pt1 0.31, Pt2 0.29, Pt3 0.29, Pt4 0.30, Pt5 0.28 μB. The magnetic atoms are taken to be those of Co1, Co2 and Ni.", "The easy axis is c. Spins at right angles to it, along [110], cost 0.265 meV per magnetic atom more, so K = 0.73 MJ/m³, to within about 0.17 from the k-points and how they are summed.", "In meV per magnetic atom, the energy along [110] less that along c is made of +0.168 from spin–orbit coupling in second variation with smearing, +0.099 from removing the smearing and −0.002 from the dipolar fields between the atoms (without a sample's shape). Half the change in each element's spin–orbit energy is Co −0.041, Ni +0.006, Pt +0.174. That splits what two elements cause together equally between them, and would add up to the first part if second order were exact. The shares leave out what removing the smearing adds, so they are at best a rough guide to which element causes the anisotropy.", "Orbital moments are means over a site's atoms, projected on orthogonalised (Löwdin) atomic orbitals, in second variation, and positive where parallel to the atom's spin.", "The dipolar part is summed over the spin density of the run without spin–orbit coupling. It leaves out each atom's field on itself, taking an atom to be all the points that lie nearest to it.", "In its projected form, r²SCAN sees the spin density only along the direction that is being tested, so a tilt of the spins away from that direction has no exchange field.", "By the DFT code's own check, the state without spin–orbit coupling may be unstable. No lower one was sought, and it could have another anisotropy.", "The finest k-mesh has 5,400 points. The directions' energies are summed on it by tetrahedra, which have no smearing but converge more slowly with the k-mesh. The density, the spin and orbital moments and the elements' shares have a Gaussian smearing of 0.1 eV. The PAW data and the cutoff, of 627 eV, are the defaults of the DFT code."]}, "run_times": {"this_property": ["r²SCAN single point (16 atoms, 200 k-points, spin-polarised): 66 s on 8 vCPUs (Intel Xeon).", "NumPy and SciPy, dipolar sum over the spin density: 9 s on 8 vCPUs (Intel Xeon).", "r²SCAN single point with force-theorem magnetic anisotropy, continued from the converged state, 2 runs (16 atoms, 200 k-points, spin-polarised): 6.1 min (1,600-point k-mesh for the non-self-consistent bands) and 14 min (5,400-point k-mesh for the non-self-consistent bands) on 8 vCPUs (Intel Xeon).", "Together these used 2.8 vCPU-hours."]}}